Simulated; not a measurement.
{"material": "amorphous Zr₄₅Hf₂₇Ta₁₇Al₁₁ oxide", "family": "amorphous high-κ oxides", "design": {"base": "Zr", "second": "Hf", "second_percent": 27, "third": "Al", "third_percent": 11, "fourth": "Ta", "fourth_percent": 17, "nitrogen": 0}, "nominal_atomic_percent": {"Al": 3.63, "Hf": 8.91, "O": 67.0, "Ta": 5.61, "Zr": 14.85}, "method": "The learned potential PET-MAD-S 1.6 cooled 6 melts of about 101 atoms (starting temperature 4000 to 4500 K) at 89 to 99 K/ps, with its pressure corrected to DFT's, to 45% of their starting temperature, and then to 300 K in a few ps. r²SCAN+rVV10 then relaxed each glass's atoms and volume at 0 K. Springs kept the hot anions from pairing. So fast a quench leaves more disorder than a real glass has, and the composition may really crystallise or unmix. VASP then calculated the cells in r²SCAN+rVV10 at one k-point, without spin. A cell counts as relaxed if no force is over 0.15 eV/Å. A learned potential proposes how the ions follow a strain or a field, and directions in which it slides are pinned. That can leave one cell's modulus a fifth too high. The moduli are Voigt's averages, an upper bound. Neighbours are counted within 1.32 times the cation's usual distance to its three nearest anions, and their means are over the cations. The mean bond length averages each kind of bond's median. The formation energy is from the elements' crystals and molecules, whose runs had their own cutoff and k-meshes, with no correction. The electrons' responses are plain r²SCAN's. The spectrum is of independent electrons on a finer mesh, with the empty bands raised by HSE06's shift. Tauc's line is fitted where α is 30,000 to 200,000 per cm, and no gap is given where it ends well below the cells' lowest transitions. The index is at 633 nm, from ε∞ in a finite field, with that spectrum's dispersion.", "check_against_measurements": {"summary": "Against measurements on dense films and bulk glasses of oxides and oxynitrides, this method's mean error, and its root-mean-square error in a change, were: density 1% low and 5% (45 cases); Young's modulus 18% low and 21% (29 cases); index 1% high and 3% (34 cases); dielectric constant κ 3% low and 37% (76 cases); Tauc gap 13% low and 23% (31 cases, and 1 with no value). Over amorphous materials of all sorts, they were 1% high and 2% for 50 bond lengths, and 1% high and 13% for 53 coordination numbers. No formation energy or thermal conductivity was compared.", "properties": {"density": {"bar": "met", "least_change_taken_as_resolved": "12%"}, "Young's modulus": {"bar": "missed, with an error in a change of 21% (23% among films), against a bar of 11% and 64% for predicting no change", "least_change_taken_as_resolved": "26%"}, "refractive index": {"bar": "missed, with an error in a change of 4.1% among films, against a bar of 3.5% and 19% for predicting no change", "least_change_taken_as_resolved": "7%"}, "dielectric constant κ": {"bar": "missed, with an error in a change of 37% (45% among films), against a bar of 15% and 90% for predicting no change", "least_change_taken_as_resolved": "57%"}, "Tauc gap": {"bar": "missed, with an error in a change of 23%, against a bar of 9% and 39% for predicting no change", "least_change_taken_as_resolved": "26%"}, "mean bond length": {"bar": "missed, with an error in a change of 2.7% among films, against a bar of 2% and 22% for predicting no change", "least_change_taken_as_resolved": "4%"}, "mean coordination number": {"bar": "missed, with an error in a change of 13% (15% among films), against a bar of 10% and 69% for predicting no change", "least_change_taken_as_resolved": "17%"}}}, "known_limit": "In the comparison with measurements, five of nine films with much La or Zr had a calculated κ of 1.6 to 1.8 times the measured one, though two of LaLuO₃ had a third too little. So a rise in κ that comes from adding either may not be real.", "density_g_per_cm3": {"mean": 6.852, "standard_error": 0.097, "cells": 6}, "youngs_modulus_gpa": {"mean": 133.709, "standard_error": 7.115, "cells": 6}, "refractive_index": {"mean": 2.093, "standard_error": 0.02, "cells": 4}, "static_dielectric_constant": {"mean": 17.926, "standard_error": 0.415, "cells": 4}, "tauc_gap_ev": {"mean": 4.968, "standard_error": 0.074, "cells": 4}, "mean_coordination": {"mean": 6.19, "standard_error": 0.023, "cells": 6}, "mean_bond_length_angstrom": {"mean": 2.074, "standard_error": 0.004, "cells": 6}, "formation_energy_ev_per_atom": {"mean": -3.505, "standard_error": 0.008, "cells": 6}, "reuss_lower_bound_on_youngs_modulus_gpa": 120.845, "neighbours": {"Al": {"O": {"number": 4.636, "median_distance_angstrom": 1.805}}, "Hf": {"O": {"number": 6.333, "median_distance_angstrom": 2.095}}, "O": {"Al": {"number": 0.251, "median_distance_angstrom": 1.805}, "Hf": {"number": 0.842, "median_distance_angstrom": 2.095}, "Ta": {"number": 0.49, "median_distance_angstrom": 1.984}, "Zr": {"number": 1.466, "median_distance_angstrom": 2.137}}, "Ta": {"O": {"number": 5.853, "median_distance_angstrom": 1.984}}, "Zr": {"O": {"number": 6.611, "median_distance_angstrom": 2.137}}}, "spectrum": {"note": "Near and below the gap it includes the defect states that so fast a quench leaves.", "photon_energy_ev": [4.0, 4.5, 5.0, 5.5, 6.0, 6.5, 7.0, 7.5, 8.0], "epsilon_2": [0.0, 0.002, 0.063, 0.442, 1.473, 2.898, 4.113, 4.894, 5.144]}, "notes_on_the_results": {"remarks": ["HSE06's highest filled and lowest empty levels at Γ, which may be a defect's, lie 4.91, 4.76, 4.83, 4.40 eV apart in the cells. It puts the six levels on each side of the gap 1.11 eV further apart, on average, than r²SCAN does.", "Tauc's line is fitted to the cells' mean r²SCAN spectrum of independent electrons, raised by that much, where α is 30,000 to 200,000 cm⁻¹. α first reaches 10,000 cm⁻¹ at 5.15 eV and 100,000 cm⁻¹ at 5.80 eV.", "The cells' own indices are 2.036, 2.128, 2.106, 2.101, and those cells' mean density is 6.760 g/cm³."]}, "run_times": ["melt and quench on the learned potential PET-MAD-S 1.6 (with VASP's single points, to correct its pressure), 6 runs (97 to 103 atoms): 5,214 to 7,336 s each on 4 vCPUs (AMD EPYC).", "r²SCAN+rVV10 relaxation in VASP, 6 runs (97 to 103 atoms): 253 to 852 s each on 16 vCPUs (AMD EPYC, Intel Xeon).", "r²SCAN response to a field in VASP, 4 runs (97 to 103 atoms): 1,366 to 2,378 s each on 16 vCPUs (AMD EPYC).", "r²SCAN response to a field in VASP (again, by damped steps, as the Born charges had missed their sum rule) (103 atoms): 2,064 s on 16 vCPUs (AMD EPYC).", "r²SCAN+rVV10 force constants in VASP, 4 runs (97 to 103 atoms): 343 to 757 s each on 16 vCPUs (AMD EPYC, Intel Xeon).", "r²SCAN+rVV10 elastic constants in VASP, 6 runs (97 to 103 atoms): 555 to 1,527 s each on 16 vCPUs (AMD EPYC, Intel Xeon).", "HSE06 levels in VASP, 4 runs (97 to 103 atoms): 193 to 303 s each on 16 vCPUs (AMD EPYC, Intel Xeon).", "r²SCAN optical spectrum in VASP, 4 runs (97 to 103 atoms): 332 to 689 s each on 16 vCPUs (AMD EPYC, Intel Xeon)."]}